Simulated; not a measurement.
{"formula": "Mo2Rh2Pt", "space_group": "C2/c", "property": "orbital make-up of the electronic states", "method": {"name": "r²SCAN, with Löwdin's projections of the states", "program": "our DFT code", "known_error": "In our tests on 61 crystals, our DFT code and VASP agreed within 0.05 eV on a centre and 1 point on a share nine times in ten, but another choice of orbitals often changes a share by 10 to 60% of itself, and typically moves a centre by 0.1 eV, or by 0.3 for an early metal's d and 0.7 for a metal's p."}, "notes": ["Our DFT code projects the states on free atoms' orbitals, made orthogonal by Löwdin's method, and our own script averages over energy, so counts and shares are approximate.", "A shell's centre is the mean energy of the middle 80% of its filled states, over all its element's atoms, and its marks are the means around their 10% and 90% points. Its count includes its share of the bonds, so a formally empty shell has one too.", "Energies are from the Fermi level, and states are counted down to −12 eV, or −17 for Mo 4d. A shell may have gaps between its marks, so its centre is a mean and needn't be a level. Weight in a distant band can pull a mark far out, and the centre too.", "Densities of states are of both spins, and are converged to about 5%, except beside narrow peaks and in dips. Those at the Fermi level are averaged over about 0.1 eV, so beside a steep edge they take in its tail.", "The rest of the states lies in shells that aren't named, such as most elements' outer s, or in no orbital, as between the atoms. Most metals' empty p shells aren't projected on, so their neighbours' counts and shares take in part of that weight.", "These states are calculated without spin–orbit coupling, which would split Pt 5d."], "values": {"filled_shells": {"Mo 4d": {"electrons_per_atom": 5.1, "centre_eV": -2.85, "lower_mark_eV": -5.7, "upper_mark_eV": -0.5}, "Rh 4d": {"electrons_per_atom": 8.2, "centre_eV": -3.18, "lower_mark_eV": -5.6, "upper_mark_eV": -1.0}, "Pt 5d": {"electrons_per_atom": 8.8, "centre_eV": -4.27, "lower_mark_eV": -5.9, "upper_mark_eV": -1.5}}, "states_at_the_fermi_level_per_eV_per_atom": 0.8, "mean_states_per_eV_per_atom_in_ranges_from_the_fermi_level": {"−1.5 to 0 eV": 0.92, "−0.3 to 0 eV": 0.84, "0 to 0.3 eV": 0.75, "0 to 1.5 eV": 0.83}, "shares_at_the_fermi_level_percent": {"Mo 4d": 46, "Rh 4d": 32, "Pt 5d": 11, "the rest": 10}, "states_at_the_fermi_level_per_eV_per_atom_of_its_element": {"Mo 4d": 0.93, "Rh 4d": 0.65, "Pt 5d": 0.45}}, "structure": {"cell": {"a": 9.242, "b": 4.792, "c": 7.107, "beta": 111.52}, "sites": [["Mo", "8f", 0.106, 0.1595, 0.4653], ["Rh", "8f", 0.1958, 0.327, 0.1495], ["Pt", "4e", 0, 0.6658, 0.25]], "relaxed_in": "r²SCAN", "starting_structure": "a calculated one from the Alexandria database"}, "ground_state": {"method": "r²SCAN", "program": "our DFT code", "energy_above_hull_meV_per_atom": 80, "magnetic_order": "none"}, "notes_on_the_results": {"notes": ["Within 1.5 eV of the Fermi level the density of states, per eV and atom and averaged over about 0.1 eV, is highest (1.15) at −1.45 eV. Within 1.5 eV of the Fermi level it is lowest (0.69) at +0.30 eV."]}, "run_times": {"this_property": ["Our DFT code, r²SCAN single point with density of states (10 atoms, 486 k-points, 2,560-point k-mesh for the density of states): 92 s on 16 vCPUs (Intel Xeon)."]}}